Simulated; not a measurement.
{"step": "SiO* → O* + Si*", "face": "CsCl-type RuSi(110)", "about": "Part of a network of reactions for the thermal atomic layer deposition of RuSi on itself. The slab was cut from the crystal at rev-vdW-DF2's lattice (a = 2.931 Å), and is 6.3 Å thick, with its lowest 50% of atoms held and Ru and Si outermost. In rev-vdW-DF2 it had the lowest surface energy of 8 endings of 5 low-index faces that aren't polar, each in its smallest cell, at chemical potentials midway between those of the film's equilibria with its two neighbouring solids. In rev-vdW-DF2's tests of this slab with Cl, CO and an adatom, a finer k-mesh than the energies' moved an energy of adsorption by up to 0.03 eV (1.5%), a wider cell (where the site was the same) by 0.02 eV (1.1%), and more held layers by 0.04 eV (2.2%), where the percentages are of those energies' mean size. The film is taken to be this form of the crystal, though it may grow in another, or be amorphous.", "method": "Plane-wave PAW DFT in our DFT code. rev-vdW-DF2 made the structures and vibrations, from starts that learned potentials proposed, and r²SCAN+rVV10, optB88-vdW and RPBE are single points on those structures. optB88-vdW is close kin to rev-vdW-DF2, so their agreement shows little, and RPBE has no dispersion, so it binds large fragments too weakly. A star marks what is adsorbed. Each fragment is alone in its cell on a clean face, where a film that grows is crowded and rough. Energies are electronic, with no zero-point energy unless they say so. The slab is Ru32Si32, with its lowest 32 atoms held, in a cell of 0.97 nm² by 22.5 Å, with a dipole correction. Its k-mesh is 2×2 shifted for structures and 3×3 for energies, which are extrapolated from a Gaussian smearing of 0.2 eV. Each energy had a search for lower electronic states. rev-vdW-DF2's also tested for a magnet, and the other methods have spin only where it found one. Wavenumbers are with the slab held still, so by the reduced mass the stretch of a bond to one of its atoms is too low, by up to about half where that atom is much the lighter. Reactants and products are each at their lowest found, and apart, from runs that aren't among those timed here. Free molecules and solids were relaxed in rev-vdW-DF2 too, in cells and meshes of their own, and each method has one cutoff for them and the slab. Atoms count as bonded within 1.22 times the sum of their covalent radii plus 0.1 Å, and hollows of different stacking aren't told apart.", "search": "The learned potential PET-MAD began 18 scans and 40 guesses with the bonds half made, and refined the lowest, which it also tried at 24 other places. Another learned potential climbed from 32 copies of the lowest tops. DFT tried 3 of the lowest paths, and a lower one may exist. Moves between sites and conformers are taken to be faster than the step. One calculator jumped between all these structures, which is the likely cause of any warning on its trajectory's energy.", "known_errors": ["Against 15 barriers of small molecules on Ru, Rh, Ir and NiAl, derived from measurements (three are those of functionals that match molecular beams, one of them RPBE), the mean absolute error was 0.41 eV (46% of the mean size) in rev-vdW-DF2, 0.50 (55%) in r²SCAN+rVV10, 0.35 (39%) in optB88-vdW and 0.16 (18%) in RPBE. On average rev-vdW-DF2 put the 7 from the gas 0.56 eV (77%) too low, the 5 splittings on the surface 0.29 eV (31%) too low and the 3 recombinations 0.28 eV (22%) too high. In rev-vdW-DF2, 29 differences between them of over 0.2 eV (0.87 on average) were 58% off, and 86% had the right sign. So rev-vdW-DF2 missed our pass mark (0.2 eV and 25%, with differences under 50% off and 85% right in sign). RPBE met it. Trends between faces are barely tested. No measured case had a halogen, a precursor or a large ligand, or was on Mo or a silicide.", "No measured case had B, Si, P, a bare cluster or a C–C scission, and the error in an energy of formation grows with each atom.", "A random 162 steps were searched again on PET-MAD alone, about three times as hard and from another seed. In rev-vdW-DF2 its top was over 0.1 eV lower (about 14% of a typical barrier) in 24, and that much higher in 11. Only 10 of the lower ones were converged saddles that lead to the products, and those were at most 0.5 eV lower.", "As a test of the program alone, VASP made r²SCAN+rVV10 single points on the same structures for 1099 steps of smaller fragments without spin. Its barriers differed from our DFT code's by a mean 0.004 eV (0.6% of their mean size), and by at most 0.03."], "outcome": "The top is a saddle that was converged on DFT's forces, with a negative curvature along its mode. DFT relaxations from its two sides gave the structures before and after it. Those could stop at 0.05 eV/Å, so either may be a shelf and no true minimum.", "top_above_the_reactants_eV": {"rev-vdW-DF2": 0.83, "r²SCAN+rVV10": 0.9, "optB88-vdW": 0.82, "RPBE": 1.2, "range": "0.38 eV, 41% of their mean size (0.08 eV without RPBE)"}, "top_above_the_free_molecule_eV": {"rev-vdW-DF2": -1.15, "r²SCAN+rVV10": -1.41, "optB88-vdW": -1.05, "RPBE": -0.41, "range": "1.00 eV, 100% of their mean size (0.36 eV without RPBE)", "signs": "agree"}, "reaction_energy_eV": {"rev-vdW-DF2": 0.36, "r²SCAN+rVV10": 0.33, "optB88-vdW": 0.37, "RPBE": 0.78, "range": "0.45 eV, 98% of their mean size (0.04 eV without RPBE)", "signs": "agree"}, "rates": {"about": "By transition-state theory, at kT/h over the highest in free energy of the top and the two sides, with no tunnelling, diffusion or count of equivalent paths. Where two fragments meet, a constant is per site, and is to be multiplied by both coverages. The adsorbate's atoms vibrate harmonically on a rigid slab, with imaginary modes and those under 50 cm⁻¹ raised to that, which understates the entropy of what is loosely bound.", "°C": [200, 300, 400], "forward": {"rev-vdW-DF2_zero_point_change_to_the_top_eV": -0.03, "rev-vdW-DF2_prefactor_over_the_top_at_300_°C_per_s": "8.3e+11", "log10_rate_constant_per_s": {"rev-vdW-DF2": [3.4, 4.9, 5.9], "r²SCAN+rVV10": [2.6, 4.2, 5.4], "optB88-vdW": [3.5, 4.9, 6.0], "RPBE": [-0.6, 1.6, 3.2], "range": [4.1, 3.3, 2.8], "range_without_RPBE": [0.9, 0.7, 0.6]}}, "backward": {"rev-vdW-DF2_zero_point_change_to_the_top_eV": -0.03, "rev-vdW-DF2_prefactor_over_the_top_at_300_°C_per_s": "5.7e+12", "log10_rate_constant_per_s": {"rev-vdW-DF2": [8.0, 8.9, 9.5], "r²SCAN+rVV10": [6.9, 8.0, 8.7], "optB88-vdW": [8.2, 9.0, 9.6], "RPBE": [8.5, 9.3, 9.8], "range": [1.6, 1.3, 1.1], "range_without_RPBE": [1.3, 1.0, 0.9]}}, "from_the_gas": {"about": "Of an ideal gas that is trapped at every collision, and then either leaves or takes this step, on 15 sites a nm².", "collisions_per_site_and_s_at_10_Pa": [12000.0, 11000.0, 10000.0], "log10_chance_per_collision": {"rev-vdW-DF2": [0.0, 0.0, 0.0], "r²SCAN+rVV10": [0.0, 0.0, 0.0], "optB88-vdW": [0.0, 0.0, 0.0], "RPBE": [-0.2, -0.5, -0.9], "range": [0.2, 0.5, 0.9], "range_without_RPBE": [0.0, 0.0, 0.0]}}}, "in_rev-vdW-DF2": {"apart": {"SiO*": "Si to 2 Ru and 2 Si", "O*": "O to 2 Ru and 1 Si", "Si*": "Si to 2 Ru and 2 Si"}, "along_the_path": {"before": {"eV_against_the_top_on_the_structures_mesh": -0.33, "parting_O1–Si2_Å": 1.72, "bonded": "O to 1 Ru and 1 Si; Si to 2 Ru and 1 Si"}, "top": {"eV_against_the_top_on_the_structures_mesh": 0.0, "parting_O1–Si2_Å": 2.22, "bonded": "O to 1 Ru and 1 Si; Si to 2 Ru and 1 Si"}, "after": {"eV_against_the_top_on_the_structures_mesh": -0.47, "parting_O1–Si2_Å": 3.17, "bonded": "O to 2 Ru and 1 Si; Si to 2 Ru and 1 Si"}}, "at_the_top": {"bonds_to_the_slab_Å": {"O1–Si(s)": [1.69], "O1–Ru(s)": [2.18], "Si2–Ru(s)": [2.38, 2.62], "Si2–Si(s)": [2.47]}, "own_bonds_Å": {"O1–Si2": 2.22}, "bader_charge_e": -0.75, "bader_charges_e": {"O1": -1.35, "Si2": 0.6}, "work_function_eV": {"clean": 5.14, "with_it": 5.13}, "d_band_centre_of_the_bonded_atoms_when_clean_eV": -1.33, "largest_move_of_a_slab_atom_Å": 0.26, "wavenumbers_cm-1": "218i 125 167 297 364 552", "structure_Å": "O1 0.00 0.00 1.32; Si2 1.66 1.41 1.75; Si(s) -1.15 0.30 0.12; Ru(s) 1.64 -0.05 -0.12; Si(s) 0.59 2.69 -0.08; Ru(s) 3.20 2.49 -0.07"}}, "notes": ["No barrier was sought between the gas and its adsorbed state."], "run_times": ["a search for a fragment's poses with the learned potential PET-MAD (66 atoms): 162 s on 16 vCPUs (AMD EPYC).", "a search for a step's saddles with the learned potential PET-MAD (66 atoms): 290 s on 16 vCPUs (AMD EPYC).", "rev-vdW-DF2 search for a saddle and its ends in our DFT code, with the learned potential PET-MAD choosing the steps, 2 runs (66 atoms): 335 to 929 s each on 16 vCPUs (AMD EPYC).", "rev-vdW-DF2 relaxation of a slab in our DFT code (64 atoms): 22 s on 16 vCPUs (AMD EPYC).", "rev-vdW-DF2 single point on a slab in our DFT code, with a search for lower electronic states, 3 runs (64 to 66 atoms): 13 to 202 s each on 16 vCPUs (AMD EPYC).", "r²SCAN+rVV10 single point on a slab in our DFT code, with a search for lower electronic states, 2 runs (64 to 66 atoms): 57 to 111 s each on 16 vCPUs (AMD EPYC).", "optB88-vdW single point on a slab in our DFT code, with a search for lower electronic states, 2 runs (64 to 66 atoms): 25 to 32 s each on 16 vCPUs (AMD EPYC).", "RPBE single point on a slab in our DFT code, with a search for lower electronic states, 2 runs (64 to 66 atoms): 15 to 28 s each on 16 vCPUs (AMD EPYC).", "searches for saddles and their ends with a learned potential, and not DFT (66 atoms): 17 s on one shared H100.", "rev-vdW-DF2 force constants of an adsorbate by finite differences in our DFT code (66 atoms): 150 s on 16 vCPUs (AMD EPYC)."]}